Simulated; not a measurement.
{"material": "amorphous SiO₂/largely crystalline HfO₂ with an oxide layer of 75% Mg and 25% Ca", "family": "dipole layers between amorphous silica and largely crystalline hafnia", "design": {"dopant": "Mg", "codopant": "Ca", "share": 25}, "added_cations_1e14_per_cm2": {"Ca": 1.81, "Mg": 5.44}, "method": "Learned potentials made this structure. NEP89 quenched the two films, and PET-MAD relaxed them, and then, with every mass set to 25 u, melted the middle of the stack at 5000 K, held it at 3200 K for 4.5 ps, cooled it to 1400 K in 9 ps and then to 100 K, and relaxed it. r²SCAN at 500 eV (PAW, Γ point, dipole correction) then relaxed it for up to 12 steps, towards 0.12 eV/Å. Atoms tagged 0 stayed where the potentials put them, and those tagged 2 moved as one body. The undoped stacks' and crystalline oxides' values were calculated beforehand in the DFT code, with the same PAW files. A threshold shift is the vacuum step of a blank, which is the same stack with a layer of HfO₂, less this stack's.", "check_against_measurements": "This method missed its check: for six elements, differences between mean shifts were 0.32 V off, where 0.25 was allowed and predicting no change gives 0.44. That supports a large change's direction, and not its size. The other quantities are unchecked. No measured shift was compared for Ca.", "limits": "There is no silicon channel, gate metal or fixed charge, and the layer was put at the interface by hand. The potentials have no explicit long-range electrostatics. PET-MAD's energies favour large dipoles more than r²SCAN's do, so it probably exaggerates differences between layers. The slab's free faces can set its gap. The melt's height is fixed by an assumed volume for each oxide, which the added thickness mostly repeats.", "note": "This is one small glass. Its step scatters from glass to glass by 0.6 to 1.2 V, depending on the layer, so only the mean of many is a prediction. A state's shares are as the DFT code divides it among the atoms, and another division would give other shares.", "zero_of_the_shifts": "The blank only adds HfO₂ to HfO₂, which should shift nothing, yet its vacuum step lies 0.26 ± 0.05 V from that of the stack with no layer, for an unknown cause. So the zero of these shifts is unsure by about that much, and those from the blank were mostly more negative than the measured ones.", "threshold_shift_of_all_cells_V": {"mean": -0.391, "standard_error": 0.074, "cells": 128, "mean_from_the_stack_with_no_layer": -0.126}, "r2SCAN": {"vacuum_step_hafnia_less_silica_eV": -1.012, "slab_gap_eV": 4.222, "highest_filled_state_shares": {"Si": 0.0, "O": 0.95, "Hf": 0.05, "Ca": 0.0, "Mg": 0.0}, "lowest_empty_state_shares": {"Si": 0.0, "O": 0.43, "Hf": 0.57, "Ca": 0.0, "Mg": 0.0}, "threshold_shift_V": -0.516, "largest_force_left_eV_per_angstrom": 0.08, "dopants": {"Ca": {"effective_coordination_number": 4.85, "oxygen_bond_angstrom": 2.415, "share_of_its_oxygens_on_Si": 0.5, "share_of_its_oxygens_on_Hf": 0.9}, "Mg": {"effective_coordination_number": 4.46, "oxygen_bond_angstrom": 2.03, "share_of_its_oxygens_on_Si": 0.4, "share_of_its_oxygens_on_Hf": 0.76}}, "Si_O_Si_bridges": 40, "oxygens_on_one_Si": 16, "O_O_bonds": 0}, "structure_from_the_learned_potentials": {"cell_angstrom": [10.5, 10.5, 28.0], "elements": "Si O O O O O O O O O Si O Si O O Si Si Si O O O O Si O O O O O Si O O Si O O O Si Si O O O O O O O O Si O Si O O Si Si Si O Si Si Si Si O O Si O O Si O O O Si O O Si O O O Hf Hf Hf O O Hf Hf O O O O Hf O O O Hf O O Hf O O O Hf O O Hf Hf Hf O Hf O O O O Hf O Hf O O O Hf Hf O O O O Hf O Hf O Hf O O O O Hf O O O O O O O Hf O O O O Hf Hf O O O O Ca Mg O Ca O O Mg O Mg Mg Mg Mg", "tags": "1011111110001011000010010010010011111100010010001011111110001100110001112112111111112222111212121212212112212222211121222121221212221121112112221111111111111111", "positions_angstrom": [[3.013, 5.489, 14.444], [1.604, 3.578, 8.589], [9.069, 1.565, 9.583], [1.765, 2.851, 11.459], [3.887, 5.492, 15.797], [8.255, 9.711, 9.817], [5.397, 8.22, 17.233], [7.622, 3.049, 11.102], [5.831, 9.065, 10.325], [5.848, 6.997, 8.951], [1.526, 3.075, 7.056], [8.261, 9.441, 5.324], [9.084, 2.426, 10.933], [1.726, 1.472, 6.99], [0.292, 4.027, 13.625], [1.634, 3.223, 13.091], [8.939, 3.014, 5.97], [4.393, 4.19, 6.998], [9.164, 0.213, 7.447], [5.529, 4.785, 5.939], [4.894, 1.002, 10.436], [5.599, 0.946, 6.153], [9.341, 0.075, 5.83], [1.546, 1.865, 13.96], [7.541, 5.536, 7.509], [2.897, 3.779, 6.392], [5.365, 2.928, 12.273], [0.413, 10.182, 5.568], [8.28, 0.438, 8.768], [1.759, 7.416, 12.002], [4.138, 5.215, 8.23], [7.196, 8.347, 5.956], [1.572, 5.257, 10.564], [7.057, 5.014, 12.758], [0.789, 10.258, 10.286], [4.678, 2.47, 17.023], [1.64, 9.266, 9.409], [9.297, 5.499, 15.288], [1.435, 9.415, 7.808], [3.192, 10.084, 5.92], [8.231, 4.339, 5.267], [9.588, 1.644, 12.297], [5.116, 2.912, 7.693], [6.744, 0.899, 8.483], [8.078, 7.175, 9.88], [7.1, 5.345, 5.949], [7.702, 2.66, 6.994], [7.386, 6.855, 8.452], [3.16, 9.578, 10.17], [7.171, 6.848, 5.269], [1.14, 3.786, 10.166], [4.87, 5.843, 9.541], [5.084, 1.336, 12.035], [8.467, 10.198, 14.373], [4.678, 10.047, 9.747], [6.452, 4.017, 11.675], [7.386, 8.567, 10.515], [1.708, 10.411, 6.552], [7.702, 8.119, 7.486], [9.097, 1.572, 5.179], [0.219, 4.777, 15.099], [7.523, 8.248, 12.1], [4.488, 10.1, 8.149], [6.295, 1.896, 7.291], [1.523, 7.644, 9.478], [4.428, 1.619, 15.641], [5.653, 8.899, 5.974], [4.717, 10.113, 6.54], [10.487, 3.394, 6.481], [5.724, 4.776, 10.406], [2.18, 6.734, 10.624], [3.784, 6.577, 10.473], [4.694, 6.003, 22.821], [8.51, 8.491, 17.37], [6.854, 9.34, 13.703], [6.133, 9.506, 21.294], [1.47, 9.076, 17.224], [8.592, 3.45, 17.562], [3.674, 0.859, 12.666], [2.713, 1.24, 18.714], [9.252, 7.578, 15.627], [3.332, 3.015, 17.762], [6.557, 2.57, 19.273], [0.691, 3.917, 16.396], [2.253, 6.005, 22.77], [0.883, 2.505, 21.289], [9.945, 9.504, 22.821], [5.018, 0.756, 21.003], [0.753, 6.002, 19.254], [7.097, 0.754, 18.689], [3.451, 6.949, 13.857], [10.267, 7.755, 21.006], [10.214, 0.665, 13.918], [5.02, 7.754, 21.008], [7.453, 7.582, 14.708], [10.269, 4.256, 21.005], [1.404, 8.066, 13.76], [2.253, 2.505, 22.762], [9.663, 1.652, 15.626], [8.799, 4.253, 22.398], [6.136, 2.504, 21.299], [10.279, 2.304, 17.509], [9.945, 6.004, 22.821], [9.936, 7.349, 18.793], [3.001, 7.332, 17.557], [5.019, 4.253, 21.007], [2.294, 0.752, 20.807], [2.649, 8.948, 15.445], [0.884, 6.005, 21.295], [2.253, 9.508, 22.768], [3.547, 4.252, 22.395], [7.504, 2.507, 22.777], [7.547, 4.25, 20.814], [1.501, 0.708, 17.226], [7.168, 4.417, 18.582], [4.167, 7.627, 15.729], [7.546, 0.76, 20.814], [4.85, 1.121, 18.033], [7.546, 7.754, 20.813], [4.694, 9.504, 22.818], [3.547, 0.753, 22.393], [9.065, 0.836, 18.252], [6.133, 6.003, 21.297], [8.345, 6.091, 18.506], [3.548, 7.753, 22.396], [7.503, 9.508, 22.768], [0.544, 9.112, 19.032], [2.297, 4.256, 20.808], [0.028, 9.399, 15.688], [8.798, 7.754, 22.397], [9.947, 2.503, 22.818], [10.267, 0.754, 21.003], [1.228, 9.972, 13.211], [0.35, 7.27, 17.01], [4.694, 2.502, 22.821], [6.151, 9.427, 19.221], [7.039, 0.642, 16.653], [4.267, 8.078, 18.914], [7.504, 6.006, 22.77], [5.898, 3.56, 16.968], [5.801, 6.15, 19.108], [2.296, 7.754, 20.812], [0.884, 9.505, 21.293], [8.799, 0.754, 22.397], [2.91, 4.172, 13.523], [10.074, 3.642, 10.473], [1.447, 5.909, 14.877], [10.005, 7.531, 13.723], [7.538, 2.7, 15.579], [5.295, 10.364, 16.445], [1.046, 2.438, 19.118], [2.215, 5.04, 17.839], [3.186, 9.694, 18.574], [6.275, 0.458, 12.688], [3.089, 0.698, 14.483], [5.174, 9.242, 14.827], [7.04, 7.647, 18.383], [8.155, 6.539, 13.102], [8.856, 10.342, 16.476], [2.09, 0.372, 11.573]]}, "structure_after_r2SCAN": {"cell_angstrom": [10.5, 10.5, 28.0], "elements": "Si O O O O O O O O O Si O Si O O Si Si Si O O O O Si O O O O O Si O O Si O O O Si Si O O O O O O O O Si O Si O O Si Si Si O Si Si Si Si O O Si O O Si O O O Si O O Si O O O Hf Hf Hf O O Hf Hf O O O O Hf O O O Hf O O Hf O O O Hf O O Hf Hf Hf O Hf O O O O Hf O Hf O O O Hf Hf O O O O Hf O Hf O Hf O O O O Hf O O O O O O O Hf O O O O Hf Hf O O O O Ca Mg O Ca O O Mg O Mg Mg Mg Mg", "tags": "1011111110001011000010010010010011111100010010001011111110001100110001112112111111112222111212121212212112212222211121222121221212221121112112221111111111111111", "positions_angstrom": [[2.932, 5.952, 14.312], [1.604, 3.578, 8.589], [8.958, 1.638, 9.577], [1.713, 3.077, 11.437], [3.684, 5.984, 15.737], [8.252, 9.717, 9.829], [5.235, 8.87, 17.065], [7.53, 3.337, 10.963], [5.792, 9.113, 10.324], [5.848, 6.997, 8.951], [1.526, 3.075, 7.056], [8.261, 9.441, 5.324], [8.956, 2.607, 10.843], [1.726, 1.472, 6.99], [0.221, 4.473, 13.415], [1.558, 3.604, 13.034], [8.939, 3.014, 5.97], [4.393, 4.19, 6.998], [9.164, 0.213, 7.447], [5.529, 4.785, 5.939], [4.777, 1.071, 10.345], [5.599, 0.946, 6.153], [9.341, 0.075, 5.83], [1.425, 2.272, 13.93], [7.541, 5.536, 7.509], [2.897, 3.779, 6.392], [5.256, 3.026, 12.19], [0.413, 10.182, 5.568], [8.28, 0.438, 8.768], [1.681, 7.477, 11.986], [4.138, 5.215, 8.23], [7.196, 8.347, 5.956], [1.444, 5.408, 10.419], [6.943, 4.918, 13.005], [0.814, 10.611, 10.13], [4.533, 3.072, 16.754], [1.577, 9.431, 9.416], [9.158, 6.051, 14.878], [1.435, 9.415, 7.808], [3.192, 10.084, 5.92], [8.231, 4.339, 5.267], [9.411, 1.9, 12.245], [5.116, 2.912, 7.693], [6.744, 0.899, 8.483], [8.057, 7.19, 9.884], [7.1, 5.345, 5.949], [7.702, 2.66, 6.994], [7.386, 6.855, 8.452], [3.103, 9.599, 10.165], [7.171, 6.848, 5.269], [1.065, 3.91, 10.099], [4.774, 5.948, 9.534], [5.008, 1.448, 11.926], [8.345, 10.32, 14.386], [4.617, 10.067, 9.742], [6.345, 4.137, 11.722], [7.346, 8.581, 10.513], [1.708, 10.411, 6.552], [7.702, 8.119, 7.486], [9.097, 1.572, 5.179], [0.093, 5.336, 14.825], [7.414, 8.265, 12.103], [4.488, 10.1, 8.149], [6.295, 1.896, 7.291], [1.23, 7.85, 9.567], [4.261, 2.15, 15.422], [5.653, 8.899, 5.974], [4.717, 10.113, 6.54], [10.487, 3.394, 6.481], [5.569, 5.036, 10.604], [2.027, 6.883, 10.555], [3.618, 6.768, 10.284], [4.534, 6.707, 22.594], [8.364, 9.196, 17.212], [6.725, 9.55, 13.581], [5.973, 10.21, 21.068], [1.348, 9.732, 17.052], [8.439, 4.152, 17.329], [3.61, 1.024, 12.594], [2.566, 1.906, 18.477], [9.101, 8.346, 15.416], [3.196, 3.638, 17.502], [6.364, 3.288, 19.05], [0.51, 4.526, 16.163], [2.093, 6.709, 22.543], [0.723, 3.21, 21.062], [9.785, 10.209, 22.594], [4.858, 1.46, 20.776], [0.58, 6.695, 19.03], [6.883, 1.464, 18.46], [3.495, 7.377, 13.732], [10.107, 8.46, 20.78], [10.123, 1.023, 13.895], [4.86, 8.458, 20.781], [7.236, 7.862, 14.715], [10.109, 4.96, 20.778], [1.402, 8.5, 13.569], [2.093, 3.21, 22.536], [9.426, 2.228, 15.398], [8.639, 4.958, 22.171], [5.976, 3.209, 21.072], [10.095, 2.949, 17.278], [9.785, 6.709, 22.594], [9.758, 8.033, 18.569], [2.851, 7.922, 17.418], [4.859, 4.958, 20.78], [2.134, 1.457, 20.58], [2.537, 9.462, 15.263], [0.724, 6.71, 21.068], [2.093, 10.213, 22.541], [3.387, 4.957, 22.168], [7.344, 3.212, 22.55], [7.387, 4.955, 20.587], [1.37, 1.365, 17.009], [6.999, 5.09, 18.324], [4.036, 8.117, 15.631], [7.386, 1.464, 20.587], [4.712, 1.769, 17.82], [7.386, 8.459, 20.586], [4.534, 10.208, 22.592], [3.387, 1.457, 22.166], [8.874, 1.546, 18.073], [5.973, 6.708, 21.07], [8.167, 6.777, 18.291], [3.388, 8.458, 22.17], [7.343, 10.212, 22.541], [0.381, 9.795, 18.812], [2.137, 4.961, 20.582], [-0.067, 10.176, 15.599], [8.638, 8.458, 22.17], [9.787, 3.208, 22.591], [10.107, 1.458, 20.776], [1.153, 10.405, 13.051], [0.161, 7.945, 16.76], [4.534, 3.206, 22.594], [5.99, 10.126, 19.007], [6.867, 1.317, 16.435], [4.104, 8.723, 18.741], [7.344, 6.71, 22.543], [5.75, 4.167, 16.682], [5.614, 6.849, 18.896], [2.136, 8.459, 20.586], [0.724, 10.209, 21.066], [8.639, 1.459, 22.171], [2.823, 4.587, 13.441], [9.997, 3.756, 10.343], [1.351, 6.432, 14.638], [10.002, 8.204, 13.649], [7.393, 3.484, 15.21], [5.182, 10.933, 16.226], [0.891, 3.139, 18.869], [2.032, 5.609, 17.698], [3.037, 10.354, 18.345], [6.283, 0.632, 12.474], [2.94, 1.053, 14.384], [5.063, 9.694, 14.664], [6.878, 8.346, 18.185], [7.904, 6.593, 13.314], [8.649, 11.014, 16.362], [2.009, 0.788, 11.462]]}, "run_times": ["melt and quench of 2 cells with the learned potential PET-MAD, 64 runs (160 atoms): 2,763 to 6,867 s each on 4 vCPUs (AMD EPYC).", "r²SCAN relaxation, 128 runs (160 atoms): 96 to 1,149 s each on 16 vCPUs (AMD EPYC, Intel Xeon).", "HSE06 single point, 4 runs (160 atoms): 396 to 776 s each on 16 vCPUs (AMD EPYC, Intel Xeon)."]}